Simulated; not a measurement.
{"formula": "Hf2Ta3Si4", "space_group": "P2_1/c", "property": "plasma frequency and Fermi velocity", "method": {"name": "r²SCAN", "program": "The DFT code and BoltzTraP2 26.3.1", "known_error": "In our tests on 28 metals, its plasma frequencies missed the measured ones by 13% in the median and were mostly too high, most of all in the magnets Fe and FeSn, at 1.7 and 2.6 times the measured."}, "notes": ["BoltzTraP2 interpolated the bands from 536 irreducible k-points. The sums over the Fermi surface are at 300 K, without spin–orbit coupling. The plasma frequency is Drude's, unscreened. All electrons are taken to have one mean free path λ, which isn't calculated. Correlations that make electrons heavier are left out."], "values": {"plasma_frequency_eV": 3.28, "rms_fermi_velocity_1e5_m_per_s": 4.86, "resistivity_times_mean_free_path_1e-16_ohm_m2": 23.4, "lowest_plasma_frequency_eV": 2.92, "highest_plasma_frequency_eV": 3.65, "resistivity_times_mean_free_path_along_best_axis_1e-16_ohm_m2": 19.4, "resistivity_times_mean_free_path_along_worst_axis_1e-16_ohm_m2": 28.2}, "structure": {"cell": {"a": 6.822, "b": 6.818, "c": 6.663, "beta": 109.4}, "sites": [["Hf", "4e", 0.3127, 0.1701, 0.4401], ["Ta", "2a", 0, 0, 0], ["Ta", "4e", 0.2492, 0.6776, 0.2539], ["Si", "4e", 0.0115, 0.1263, 0.6298], ["Si", "4e", 0.4239, 0.5333, 0.6444]], "relaxed_in": "r²SCAN", "starting_structure": "a calculated one from the Alexandria database"}, "ground_state": {"method": "r²SCAN", "program": "dft", "energy_above_hull_meV_per_atom": 0, "magnetic_order": "none"}, "notes_on_the_results": {"notes": ["The plasma frequency is 3.65 eV along b, 3.22 at 10° from [10−1] and 2.92 at 8° from [101], with a root mean square of 3.28. On their own k-mesh, these sums have 0.28 states per eV and atom at the Fermi level.", "The resistivity times λ is 19.4 × 10⁻¹⁶ Ω m² along b, 24.3 along [10−1] and 28.2 along [101], with a harmonic mean of 23.4."]}, "run_times": {"this_property": ["r²SCAN single point with band energies, 5 runs (18 atoms, 150 k-points): from 21 s (bands at 87 k-points) to 46 s (bands at 536 k-points) on 16 vCPUs (AMD EPYC), summing to 2.7 min.", "BoltzTraP2, band interpolation and Boltzmann transport, 3 runs (18 atoms, 6 bands): from 4 s (87 irreducible k-points) to 6 s (216 irreducible k-points) on 4 vCPUs (Intel Xeon), summing to 15 s.", "Together these used 44 vCPU-minutes."]}}